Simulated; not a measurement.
{"formula": "Ba3Cr2SbO9", "space_group": "Ama2", "property": "a calculation that gave no result", "of": {"calculation": "magnetocrystalline anisotropy", "settings": {"functional": "r2SCAN", "self-consistent": false}}, "method": {"name": "magnetocrystalline anisotropy, for the crystal as relaxed in r²SCAN+U (U = 1 eV on Cr)", "program": "dft"}, "notes": ["The remaining notes are on the crystal's structure and ground state.", "The crystal's structure is within 0.1 Å of space group P6_3/mmc.", "In our tests on oxides, the gap in r²SCAN with a U missed measured ones by 0.5 eV on average, and was about as often too wide as too narrow.", "r²SCAN+U can choose the wrong magnetic order, or give one to a crystal that really has none.", "With a U, an order of the d orbitals can distort a crystal far more than it really does."], "structure": {"cell": {"a": 14.053, "b": 9.942, "c": 5.72}, "sites": [["Ba", "4b", 0.25, 0.0016, 0], ["Ba", "8c", 0.0959, 0.1669, 0.4965], ["Cr", "8c", 0.1588, 0.3344, 0.999], ["Sb", "4a", 0, 0, 0.9971], ["O", "4b", 0.25, 0.2602, 0.2181], ["O", "4b", 0.25, 0.2628, 0.7838], ["O", "4b", 0.25, 0.4808, 0.9973], ["O", "8c", 0.0804, 0.4174, 0.2478], ["O", "8c", 0.081, 0.1635, 0.9962], ["O", "8c", 0.0811, 0.4182, 0.7425]], "relaxed_in": "r²SCAN+U (U = 1 eV on Cr)", "starting_structure": "a guess, made by putting other elements into another crystal's structure, and relaxing or resizing it with learned potentials"}, "ground_state": {"method": "r²SCAN+U", "program": "dft", "energy_above_hull_meV_per_atom": 7, "magnetic_order": "ferromagnetic"}, "notes_on_the_results": {"notes": ["The anisotropy is not settled, since the spins' response to spin–orbit coupling comes out unstable. An unstable response may be the method's fault, or the calculated collinear order may be no minimum.", "The remaining notes are on the crystal's structure and ground state.", "The crystal's relaxation began in space group P6_3/mmc with 30 atoms in the primitive cell, and didn't keep that symmetry."]}, "run_times": {"this_calculation": ["r²SCAN single point with force-theorem magnetic anisotropy, stopped by an error, 3 runs (30 atoms, 50 k-points, spin-polarised): 1.8 to 5.0 min each on 16 vCPUs (AMD EPYC), summing to 9.2 min."]}}